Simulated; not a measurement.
{"molecule": "TaHF3", "what": "The cross section and rate for the ionisation of trifluorohydridotantalum by electrons, with its polarisability, in the gas", "formula": "HF3Ta", "about": "Each species is calculated as one molecule in vacuum, in its lowest form found. Molecules are chosen to fill series, and some have never been made.", "series": ["The ions of MHF3, in the gas", "The ions of TaF3X, in the gas", "The ions of TaHₙF3, in the gas", "The ions of TaH₄₋ₙFₙ, in the gas", "The ions of TaHFₙ, in the gas"], "method": {"structure": "The lowest form found of the neutral, a doublet, from starts that the learned potential OrbMol-v2 proposed. It was relaxed in ωB97X-D3(BJ), in PySCF.", "cross_section": "The binary-encounter-Bethe (BEB) model of Kim and Rudd (Phys. Rev. A 50, 3954), a formula with no fitted constant, on the binding and kinetic energies of Hartree–Fock orbitals from PySCF 2.15.1. Those are in def2-TZVP. The level with the largest share (100%) of the orbital that ωB97X-D3(BJ)'s ion lacks is moved to ωB97M-V's vertical ionisation energy, as is any that lies above that, and the others keep Hartree–Fock's energies, which are often too deep. The rates depend strongly on those levels, so they're rougher than the peak. It's the total over all the ions that a collision gives, but leaves out excitation followed by autoionisation. Orbitals of like energies are listed together. Atoms beyond Ne have that basis uncontracted, and SBKJC core potentials, after Huo and Kim (Chem. Phys. Lett. 319, 576). Ionisation from those cores is left out.", "on_G₀W₀'s_levels": "The same sum, on ωB97X-D3(BJ)'s orbitals in that basis, with their binding energies from PySCF's G₀W₀ (density-fitted, by analytic continuation), and with no level moved. Each estimates a band of the photoelectron spectrum, without spin–orbit coupling, though beyond about 20 eV a real band often breaks up into satellites. Levels that DFT puts deeper than 40 eV only keep DFT's energies, and are marked so. A level's make-up is Löwdin's, in the free atoms' orbitals. Each spin has levels of its own, which only roughly stand for the ion's multiplets.", "dipole_and_polarisability": "ωB97M-V without its VV10 term, in PySCF, with all electrons in x2c-TZVPPall and diffuse functions. The polarisability is the electronic part alone, from the dipole in small static fields."}, "checks_against_measurements": ["On 1 measured peak cross section of a transition metal's compound, BEB on Hartree–Fock's levels is off by 0.30 Å² (2.0%), but that is too few to judge. BEB on G₀W₀'s levels is off by 9.7%.", "The rates, and the cross sections away from the peak, aren't checked.", "On 23 measured first photoelectron bands of transition metals' compounds (mostly closed shells), G₀W₀ is off by a mean of 0.25 eV (2.6%) and at most 0.7 eV, which passes the limit of 5% that was set beforehand. Their deeper levels aren't checked.", "On 16 measured polarisabilities (of hydrides, halides, three metallocenes and OsO4), ωB97M-V is off by a mean of 0.31 Å³ (3.6%), which passes the limit of 6% that was set beforehand, as do its trends. It had no case like this one, so this counts as unchecked."], "vertical_ionisation_energy_eV": {"ωB97M-V": 8.56, "PBE0-D3(BJ)": 8.55, "r²SCAN-D4": 8.47, "B2GP-PLYP-D3(BJ)": 8.46, "CCSD(T)": 8.45}, "Hartree–Fock_orbitals_[binding_eV,kinetic_eV,electrons]": [[10.1, 48.7, 1, "moved to the ionisation energy"], [13.2, 21.3, 2], [17.6, 82.9, 4], [18.0, 82.8, 5], [18.6, 78.7, 4], [18.9, 77.5, 3], [19.8, 79.7, 2], [42.0, 106.0, 4], [43.0, 104.7, 2], [50.5, 47.8, 1], [52.3, 47.8, 3], [53.1, 47.6, 2], [90.8, 36.0, 2], [715.6, 1013.4, 6]], "BEB_cross_section_Å²": {"10 eV": 0.105, "12 eV": 0.252, "15 eV": 0.585, "20 eV": 1.44, "30 eV": 3.62, "50 eV": 5.73, "70 eV": 6.61, "100 eV": 6.97, "200 eV": 6.27, "500 eV": 4.1, "1000 eV": 2.6}, "its_peak": {"eV": 106, "Å²": 6.98}, "BEB_rate_coefficient_for_Maxwellian_electrons_m³_per_s": {"kT = 2 eV": {"value": 1.4e-16, "with_the_methods'_highest_and_lowest_ionisation_energies": [1.4e-16, 1.4e-16]}, "kT = 3 eV": {"value": 9.4e-16, "with_the_methods'_highest_and_lowest_ionisation_energies": [9.4e-16, 9.8e-16]}, "kT = 5 eV": {"value": 6.1e-15, "with_the_methods'_highest_and_lowest_ionisation_energies": [6.1e-15, 6.2e-15]}, "kT = 10 eV": {"value": 3.6e-14, "with_the_methods'_highest_and_lowest_ionisation_energies": [3.6e-14, 3.6e-14]}}, "on_G₀W₀'s_levels": {"G₀W₀_levels_[binding_eV,kinetic_eV,electrons,make-up]": [[8.3, 47.6, 1, "75% Ta 5d"], [12.3, 23.4, 1, "58% H 1s, 22% Ta 5d"], [12.5, 23.4, 1, "56% H 1s, 23% Ta 5d"], [15.4, 84.9, 3, "98% F 2p"], [15.7, 83.7, 6, "96% F 2p"], [16.3, 77.6, 3, "86% F 2p"], [16.7, 78.1, 4, "84% F 2p"], [17.5, 80.2, 2, "84% F 2p"], [36.3, 108.6, 4, "90% F 2s"], [37.1, 105.9, 2, "87% F 2s"], [46.5, 46.9, 2, "96% Ta 5p", "DFT's"], [47.4, 46.7, 4, "95% Ta 5p", "DFT's"], [81.3, 36.5, 2, "98% Ta 5s", "DFT's"], [674.2, 1012.9, 6, "100% F 1s", "DFT's"]], "BEB_cross_section_Å²": {"10 eV": 0.141, "12 eV": 0.299, "15 eV": 0.741, "20 eV": 2.21, "30 eV": 4.72, "50 eV": 7.07, "70 eV": 8.01, "100 eV": 8.32, "200 eV": 7.34, "500 eV": 4.73, "1000 eV": 2.98}, "its_peak": {"eV": 100, "Å²": 8.32}, "BEB_rate_coefficient_for_Maxwellian_electrons_m³_per_s": {"kT = 2 eV": 1.8e-16, "kT = 3 eV": 1.3e-15, "kT = 5 eV": 8.4e-15, "kT = 10 eV": 4.7e-14}, "agreement": "Its first level, at 8.26 eV, is 3% below ωB97M-V's vertical ionisation energy without its spin–orbit shift. Its peak is 19% above that on Hartree–Fock's levels, and its rate at kT = 3 eV is 37% above theirs."}, "in_ωB97M-V": {"dipole_moment_D": 0.74, "mean_polarisability_Å³": 6.28}, "atoms_in_ωB97X-D3(BJ)_Å": "Ta 0.000 0.000 0.000; H 0.066 1.282 -1.198; F -0.964 0.170 1.605; F 1.787 0.183 0.514; F -1.059 -1.124 -1.053", "run_times": ["ωB97X-D3(BJ) relaxations of a neutral species, with its vibrations, and its single points in four functionals and with spin–orbit coupling, and its ions at that structure, its Hartree–Fock orbitals and its dipole in small fields, in PySCF (5 atoms): 694 s on 4 vCPUs (Intel Xeon).", "ωB97X-D3(BJ) single points of a neutral and its cation, with the neutral's Hartree–Fock orbitals and G0W0 levels, in PySCF (5 atoms): 33 s on 4 vCPUs (Intel Xeon)."]}